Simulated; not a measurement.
{"formula": "Sr3Nb2O8", "space_group": "R-3m", "property": "relaxed structure and formation energy", "method": {"name": "r²SCAN", "program": "dft", "known_error": "On oxides and halides in our tests, it missed measured formation enthalpies by 0.07 eV per atom and volumes by 1% on average. Its competing phases and elements may have used one too. Put on one zero, their energies agreed within 0.13 meV per atom in nine of ten, but about one magnetic run in fifty ended in another state."}, "notes": ["A learned potential took the relaxation's first steps, and DFT finished it. No distortion of lower symmetry was looked for, except any that an order of spins or orbitals brings, so the crystal may be unstable against one.", "The hull is built from a list of measured and predicted phases of these elements, in the same method. Most of those were relaxed by a learned potential and then loosely by DFT, which in a few left the potential's cell as it was.", "In our tests the cohesive energies of 22 transition metals missed by 0.4 eV per atom on average, and a compound carries its elements' errors in proportion.", "A label such as Sr1 counts that element's sites, in the structure's order.", "The formation energy is relative to fcc Sr (ferromagnetic in r²SCAN, unlike the real metal; the moments lower it by about 8 meV per atom), bcc Nb and O₂ molecules.", "Our list of phases has no other structure of this formula, so none was compared.", "In a wide-gap oxide of Ti, V, Nb, Ta, Mo or W, the gap in r²SCAN is typically 0 to 15% below the measured edge of absorption, by our tests."], "caution": "Some of these results are doubtful; see the notes after them.", "structure": {"cell": {"a": 5.927, "c": 20.098}, "sites": [["Sr", "3a", 0, 0, 0], ["Sr", "6c", 0, 0, 0.1945], ["Nb", "6c", 0, 0, 0.404], ["O", "6c", 0, 0, 0.3131], ["O", "18h", 0.1629, 0.8371, 0.1008]], "relaxed_in": "r²SCAN", "before_relaxation": {"source": "a calculated one from the Alexandria database", "space_group": "R-3m", "cell": {"a": 6.042, "c": 20.172}, "sites": [["Sr", "3a", 0, 0, 0], ["Sr", "6c", 0, 0, 0.1934], ["Nb", "6c", 0, 0, 0.4039], ["O", "6c", 0, 0, 0.3122], ["O", "18h", 0.1628, 0.8372, 0.1004]]}}, "values": {"formation_energy_eV_per_atom": -3.14, "energy_above_hull_meV_per_atom": 62, "cohesive_energy_eV_per_atom": 6.29, "band_gap_eV": 4.95, "gap_is_direct": false, "least_direct_gap_eV": 5.01, "density_g_per_cm3": 4.7, "volume_Å3_per_atom": 15.68, "magnetic_order": "none", "dimensions_of_bonding": 3, "is_polar": false, "nearest_neighbours_Å": {"Nb–O": 1.83, "Sr–O": 2.38}, "neighbours": {"Sr1": "12 O (6 at 2.63 and 6 at 3.45 Å) [distorted SrO₁₂ icosahedron]", "Sr2": "10 O (1 at 2.38, 3 at 2.52 and 6 at 3.06 Å)", "Nb": "4 O (1 at 1.83 and 3 at 1.85 Å) [NbO₄ tetrahedron]", "O1": "1 Nb at 1.83 Å and 4 Sr (1 at 2.38 and 3 at 3.45 Å)", "O2": "1 Nb at 1.85 Å and 4 Sr (1 at 2.52, 1 at 2.63 and 2 at 3.06 Å)"}, "shortest_distances_of_other_pairs_Å": {"Sr–Sr": 3.6, "Sr–Nb": 3.69, "Nb–Nb": 3.86}, "lowest_mixture_of_other_formulas": [{"formula": "Sr5Nb4O15", "space_group": "P-3c1", "share_of_atoms": 0.615, "formation_energy_eV_per_atom": -3.215, "structure_is_from": "the Materials Project"}, {"formula": "Sr4Nb2O9", "space_group": "P6_3/m", "share_of_atoms": 0.385, "formation_energy_eV_per_atom": -3.182, "structure_is_from": "the Materials Project"}], "energy_above_that_mixture_meV_per_atom": 62}, "notes_on_the_results": {"notes": ["In a separate calculation of its elastic constants at 0 K, a strain lowered the structure's energy, so it came out mechanically unstable. These values are for it undistorted.", "The relaxed crystal is itself among the listed phases, one built by analogy with a form of Sr₃V₂O₈.", "No moments survive from a start with parallel spins.", "The band gap is indirect, from a point near k = (0.43, 0, 1.4) to Γ. The least direct gap lies at Γ. Here k is in the reciprocal axes of the conventional cell."]}, "run_times": {"relaxation_and_ground_state": ["The learned potential PET-MAD, first guess at the structure, which DFT may not use (13 atoms): 13 s on 4 vCPUs (Intel Xeon).", "r²SCAN single point, 2 runs (13 atoms): 19 s (4×4×4 k-mesh, spin-polarised) and 28 s (200 k-points) on 4 vCPUs (AMD EPYC).", "r²SCAN relaxation (13 atoms, 4×4×4 k-mesh, 6 steps): 11 s on 4 vCPUs (Intel Xeon 6975P-C).", "r²SCAN single point with band energies, 2 runs (13 atoms, 4×4×4 k-mesh): 9 s (bands at 14 k-points) and 15 s (bands at 48 k-points) on 4 vCPUs.", "Together these used 6.3 vCPU-minutes."]}}